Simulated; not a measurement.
{"material": "amorphous B₀.₆Sc₀.₄O₁.₅ on monolayer WSe₂", "family": "amorphous insulators on monolayer channels", "design": {"channel": "WSe2", "host": "B", "guest": "Sc", "share": 0.4, "nitrogen": 0}, "what": "one cell of amorphous B₀.₆Sc₀.₄O₁.₅", "formula": "Sc19B29O72", "method": "Quenched from the melt with the learned potential PET-MAD, which also gave the vibrations, and relaxed with its cell in r²SCAN (our DFT code). The gap with vibrations is from one snapshot, so its difference from the gap at rest is noisy. A gap is at Γ. It passes over one filled level for every 20 anions, and up to as many empty ones that are spread over fewer than ten atoms. The optical permittivity is from r²SCAN in VASP.", "check_against_measurements": {"summary": "This method failed its check, against 20 barriers for holes by photoemission on MoS₂ and WS₂ of one or more layers. A change of insulator was 1.31 eV off (root mean square), where 0.5 was allowed and predicting no change gives 1.28. The values were 1.0 eV off, and the worst, one each of TiO₂ and ZnO, 2.5 eV. Three changes of channel on silica were 0.95 eV off, against 0.57. Six conduction edges by internal photoemission were from 0.4 eV too low to 1.4 eV too high. These figures are from before hydrogen was tethered to the anions in the melt. The channel's gap, which the barrier for electrons subtracts, is unchecked, as are the density, the permittivity and the bonds.", "properties": {}}, "caveats": ["By our own rule, a cell is partly crystallised if its cations' strongest Bragg peak is over half a perfect crystal's. Glassy ones have 0.15 to 0.4 of it, and some lie between.", "The hybrid's gaps of these glasses can miss those of real films by about 2 eV either way. Silica's is 9.9 eV against a measured 8.9 (Afanas'ev and Stesmans, 2000)."], "quench_ps": 14.7, "partly_crystallised": false, "density_g_cm3": 2.365, "optical_permittivity_zz": 2.735, "gap_ev": {"r2scan": 4.816, "hse06": 6.326, "dielectric_dependent_pbe0": 8.059, "dielectric_dependent_pbe0_with_vibrations": 7.461}, "cations": {"B": {"anions_around": 2.931, "median_bond_angstrom": 1.367}, "Sc": {"anions_around": 6.158, "median_bond_angstrom": 2.126}}, "largest_force_left_ev_angstrom": 0.045, "structure_from_learned_potential": {"lattice_angstrom": [[11.767, 0.0, 0.0], [0.0, 11.767, 0.0], [0.0, 0.0, 11.767]], "sites_fractional": [["O", 0.356, 0.3454, 0.5758], ["B", 0.286, 0.6669, 0.3392], ["O", 0.244, 0.8919, 0.0736], ["O", 0.3351, 0.3471, 0.063], ["B", 0.9936, 0.8586, 0.4821], ["O", 0.8547, 0.1503, 0.2522], ["B", 0.7363, 0.762, 0.1029], ["Sc", 0.3263, 0.5149, 0.1261], ["O", 0.5652, 0.3233, 0.2545], ["B", 0.1064, 0.5541, 0.3761], ["O", 0.6961, 0.3045, 0.8387], ["O", 0.4037, 0.694, 0.6057], ["O", 0.5259, 0.29, 0.4809], ["Sc", 0.9499, 0.0143, 0.307], ["O", 0.9043, 0.8395, 0.552], ["O", 0.8127, 0.4144, 0.3264], ["O", 0.0486, 0.0864, 0.159], ["O", 0.9976, 0.6443, 0.165], ["B", 0.5162, 0.042, 0.0833], ["B", 0.8937, 0.1208, 0.906], ["O", 0.8045, 0.1241, 0.9801], ["O", 0.2894, 0.6742, 0.2233], ["O", 0.6768, 0.8695, 0.8857], ["O", 0.5884, 0.0587, 0.5834], ["O", 0.0513, 0.9431, 0.7124], ["B", 0.0765, 0.5916, 0.1146], ["Sc", 0.3488, 0.3679, 0.8979], ["O", 0.7281, 0.4335, 0.5337], ["B", 0.4584, 0.3722, 0.5288], ["B", 0.3884, 0.7504, 0.5101], ["O", 0.4923, 0.1553, 0.088], ["B", 0.8587, 0.6405, 0.7398], ["O", 0.7287, 0.6846, 0.0226], ["B", 0.5873, 0.3388, 0.8151], ["Sc", 0.5572, 0.128, 0.433], ["O", 0.6523, 0.7705, 0.4202], ["O", 0.1811, 0.0169, 0.9128], ["B", 0.6861, 0.6677, 0.3823], ["O", 0.7042, 0.2697, 0.1141], ["Sc", 0.9156, 0.1975, 0.1001], ["O", 0.7927, 0.0604, 0.6063], ["O", 0.3112, 0.4008, 0.275], ["O", 0.2012, 0.2766, 0.3918], ["Sc", 0.6412, 0.2009, 0.9723], ["O", 0.77, 0.9826, 0.312], ["Sc", 0.4021, 0.2696, 0.1977], ["O", 0.5025, 0.2895, 0.8798], ["B", 0.6812, 0.0027, 0.6109], ["O", 0.5182, 0.6398, 0.8528], ["B", 0.3, 0.4066, 0.6573], ["B", 0.2156, 0.3743, 0.3353], ["O", 0.4118, 0.7213, 0.0057], ["O", 0.9882, 0.3194, 0.5186], ["O", 0.4808, 0.5465, 0.1859], ["O", 0.3502, 0.4673, 0.7394], ["B", 0.1393, 0.0908, 0.2324], ["B", 0.1031, 0.9726, 0.6124], ["O", 0.8767, 0.6064, 0.6296], ["O", 0.62, 0.5892, 0.3231], ["O", 0.1824, 0.3899, 0.6587], ["O", 0.9337, 0.3608, 0.1576], ["O", 0.2536, 0.1032, 0.2057], ["B", 0.7563, 0.1047, 0.3074], ["Sc", 0.0974, 0.183, 0.4788], ["O", 0.1234, 0.4494, 0.3314], ["O", 0.3889, 0.8679, 0.5047], ["O", 0.5318, 0.7414, 0.2208], ["Sc", 0.6857, 0.7005, 0.8587], ["Sc", 0.7393, 0.4594, 0.7081], ["O", 0.1502, 0.0792, 0.6114], ["B", 0.3324, 0.0661, 0.2897], ["B", 0.8718, 0.3856, 0.2417], ["B", 0.6565, 0.9185, 0.9838], ["O", 0.904, 0.057, 0.8114], ["O", 0.7749, 0.7513, 0.2139], ["O", 0.7909, 0.6335, 0.4219], ["O", 0.1898, 0.6316, 0.3961], ["O", 0.9791, 0.8447, 0.3641], ["O", 0.3275, 0.9574, 0.3328], ["O", 0.4968, 0.4811, 0.5171], ["B", 0.212, 0.9558, 0.9948], ["Sc", 0.7488, 0.7393, 0.5757], ["O", 0.5946, 0.0217, 0.9921], ["B", 0.438, 0.6316, 0.9377], ["Sc", 0.4897, 0.576, 0.6833], ["O", 0.0949, 0.905, 0.5168], ["O", 0.9903, 0.1786, 0.9387], ["O", 0.1107, 0.073, 0.3438], ["Sc", 0.0835, 0.1016, 0.7996], ["O", 0.6547, 0.6346, 0.674], ["O", 0.2097, 0.2643, 0.8194], ["O", 0.4832, 0.9545, 0.149], ["O", 0.6937, 0.876, 0.0889], ["O", 0.0429, 0.2581, 0.7075], ["O", 0.9969, 0.5816, 0.4034], ["O", 0.7009, 0.8938, 0.6447], ["O", 0.3828, 0.5299, 0.9575], ["B", 0.4146, 0.9258, 0.4087], ["B", 0.6392, 0.2476, 0.2065], ["B", 0.9712, 0.3223, 0.6331], ["Sc", 0.6321, 0.8791, 0.2725], ["O", 0.8159, 0.5707, 0.822], ["O", 0.9351, 0.0905, 0.4675], ["O", 0.1556, 0.5396, 0.0666], ["O", 0.4077, 0.1445, 0.3251], ["O", 0.8936, 0.3908, 0.6753], ["O", 0.3769, 0.6995, 0.4024], ["O", 0.5731, 0.4215, 0.7363], ["B", 0.5383, 0.6264, 0.2391], ["B", 0.8259, 0.1034, 0.5027], ["O", 0.8433, 0.7562, 0.7594], ["O", 0.5227, 0.9596, 0.3834], ["B", 0.1491, 0.3091, 0.734], ["Sc", 0.8739, 0.9195, 0.7089], ["Sc", 0.3831, 0.8039, 0.1414], ["Sc", 0.6223, 0.4223, 0.4061], ["Sc", 0.9112, 0.6986, 0.3042], ["Sc", 0.8852, 0.4787, 0.5014], ["O", 0.6474, 0.1411, 0.2628], ["O", 0.7442, 0.1476, 0.4309]]}, "structure_after_r2scan": {"lattice_angstrom": [[11.863, -0.276, -0.374], [-0.276, 11.746, 0.008], [-0.374, 0.008, 11.708]], "sites_fractional": [["O", 0.3766, 0.3141, 0.5652], ["B", 0.2851, 0.6738, 0.3237], ["O", 0.2415, 0.8841, 0.078], ["O", 0.3362, 0.3416, 0.0525], ["B", 0.9902, 0.864, 0.4957], ["O", 0.8573, 0.1575, 0.2573], ["B", 0.7337, 0.7629, 0.1033], ["Sc", 0.3158, 0.5059, 0.1159], ["O", 0.5624, 0.3228, 0.2482], ["B", 0.1098, 0.5624, 0.3726], ["O", 0.6952, 0.3025, 0.8346], ["O", 0.3924, 0.6779, 0.5925], ["O", 0.5475, 0.2874, 0.479], ["Sc", 0.9492, 0.0195, 0.3155], ["O", 0.9025, 0.8424, 0.5622], ["O", 0.8065, 0.4167, 0.3283], ["O", 0.0436, 0.092, 0.1729], ["O", 0.0039, 0.6434, 0.17], ["B", 0.5152, 0.0398, 0.0802], ["B", 0.8919, 0.126, 0.9178], ["O", 0.8046, 0.1345, 0.9872], ["O", 0.2889, 0.6686, 0.2075], ["O", 0.6628, 0.8694, 0.8852], ["O", 0.5986, 0.0612, 0.584], ["O", 0.0484, 0.9558, 0.7278], ["B", 0.072, 0.584, 0.1194], ["Sc", 0.3528, 0.3649, 0.8888], ["O", 0.7283, 0.4448, 0.5308], ["B", 0.4724, 0.359, 0.5206], ["B", 0.3905, 0.7465, 0.5029], ["O", 0.4883, 0.1509, 0.0832], ["B", 0.8507, 0.6446, 0.7493], ["O", 0.7221, 0.686, 0.0214], ["B", 0.5878, 0.338, 0.8101], ["Sc", 0.5692, 0.1272, 0.4303], ["O", 0.6594, 0.7689, 0.4124], ["O", 0.1806, 0.0322, 0.9361], ["B", 0.6952, 0.6697, 0.3725], ["O", 0.6979, 0.2774, 0.1137], ["Sc", 0.9219, 0.2076, 0.1107], ["O", 0.8024, 0.0608, 0.6109], ["O", 0.3024, 0.3919, 0.2599], ["O", 0.1943, 0.283, 0.3883], ["Sc", 0.64, 0.2022, 0.9706], ["O", 0.7691, 0.988, 0.312], ["Sc", 0.3985, 0.2636, 0.1903], ["O", 0.5055, 0.293, 0.8776], ["B", 0.6884, 0.0035, 0.612], ["O", 0.5092, 0.6299, 0.8441], ["B", 0.3117, 0.3679, 0.6373], ["B", 0.2132, 0.3775, 0.3276], ["O", 0.4096, 0.7233, 0.9863], ["O", 0.9846, 0.3279, 0.5234], ["O", 0.4739, 0.5421, 0.177], ["O", 0.3479, 0.4427, 0.7191], ["B", 0.1373, 0.0936, 0.249], ["B", 0.1015, 0.9843, 0.6296], ["O", 0.8703, 0.612, 0.6397], ["O", 0.6253, 0.5892, 0.3116], ["O", 0.1969, 0.3309, 0.6274], ["O", 0.9304, 0.3722, 0.1683], ["O", 0.2484, 0.1019, 0.2184], ["B", 0.7598, 0.1104, 0.3091], ["Sc", 0.1026, 0.1972, 0.4923], ["O", 0.1324, 0.4602, 0.3292], ["O", 0.4069, 0.863, 0.5098], ["O", 0.5336, 0.7379, 0.2103], ["Sc", 0.676, 0.7015, 0.8552], ["Sc", 0.7403, 0.4557, 0.7067], ["O", 0.1511, 0.0911, 0.629], ["B", 0.3326, 0.0669, 0.3009], ["B", 0.866, 0.3919, 0.247], ["B", 0.6494, 0.918, 0.9839], ["O", 0.8999, 0.0538, 0.8297], ["O", 0.7802, 0.7525, 0.214], ["O", 0.7989, 0.6387, 0.4188], ["O", 0.1868, 0.6524, 0.3791], ["O", 0.9738, 0.8491, 0.3764], ["O", 0.3291, 0.9595, 0.3457], ["O", 0.4948, 0.4725, 0.5038], ["B", 0.2108, 0.959, 0.0084], ["Sc", 0.7472, 0.7403, 0.5747], ["O", 0.5925, 0.0215, 0.9929], ["B", 0.4283, 0.6292, 0.9239], ["Sc", 0.4861, 0.567, 0.6708], ["O", 0.0923, 0.9124, 0.5362], ["O", 0.9905, 0.1879, 0.9511], ["O", 0.1132, 0.0758, 0.3601], ["Sc", 0.0776, 0.1094, 0.8204], ["O", 0.6471, 0.638, 0.6691], ["O", 0.2084, 0.2621, 0.8222], ["O", 0.4845, 0.9505, 0.1458], ["O", 0.6902, 0.8753, 0.0897], ["O", 0.0355, 0.262, 0.7148], ["O", 0.003, 0.5794, 0.4069], ["O", 0.7031, 0.8936, 0.644], ["O", 0.3644, 0.5303, 0.9441], ["B", 0.4228, 0.9235, 0.4126], ["B", 0.6368, 0.2512, 0.2043], ["B", 0.9669, 0.3266, 0.6369], ["Sc", 0.631, 0.8809, 0.2703], ["O", 0.8057, 0.5714, 0.8265], ["O", 0.9416, 0.0946, 0.477], ["O", 0.1401, 0.526, 0.0697], ["O", 0.4145, 0.1467, 0.3285], ["O", 0.893, 0.3942, 0.6779], ["O", 0.3796, 0.7084, 0.3881], ["O", 0.5733, 0.4176, 0.7271], ["B", 0.538, 0.6232, 0.2287], ["B", 0.8346, 0.1053, 0.5085], ["O", 0.8385, 0.7595, 0.7701], ["O", 0.5283, 0.9563, 0.3805], ["B", 0.1519, 0.2907, 0.725], ["Sc", 0.875, 0.9211, 0.7184], ["Sc", 0.3861, 0.7961, 0.1267], ["Sc", 0.623, 0.4256, 0.3969], ["Sc", 0.9187, 0.6991, 0.3052], ["Sc", 0.8864, 0.4875, 0.5075], ["O", 0.6504, 0.1468, 0.2629], ["O", 0.7536, 0.1493, 0.4339]]}, "run_times": ["r²SCAN and HSE06 on the channel in our DFT code, 2 runs (3 to 12 atoms): 24 to 45 s each on 16 vCPUs (AMD EPYC, Intel Xeon).", "melt, quench and vibrations of the glass with PET-MAD, 6 runs (120 atoms): 2,357 to 3,299 s each on 4 vCPUs (AMD EPYC).", "r²SCAN relaxation of the glass in our DFT code, 6 runs (120 atoms): 150 to 556 s each on 16 vCPUs (AMD EPYC).", "levels of the glass in our DFT code, once with HSE06 and twice with dielectric-dependent PBE0, 6 runs (120 atoms): 279 to 596 s each on 16 vCPUs (AMD EPYC, Intel Xeon).", "melt and quench of the film with PET-MAD, 16 runs (157 atoms): 1,929 to 2,889 s each on 4 vCPUs (AMD EPYC).", "relaxation of the sheet on the film with PET-MAD and D3, 16 runs (193 atoms): 492 to 846 s each on 4 vCPUs (AMD EPYC).", "r²SCAN+rVV10 relaxation of the stack in our DFT code, 16 runs (193 atoms): 77 to 153 s each on 16 vCPUs (AMD EPYC, Intel Xeon)."]}